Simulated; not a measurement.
{"formula": "Ca(BF4)2", "space_group": "C2/c", "property": "band gap", "method": {"name": "HSE06, without phonons or spin–orbit coupling, but for the values that name the coupling", "program": "dft"}, "notes": ["Coordinates of k are in the reciprocal axes of the conventional cell."], "caution": "The crystal's structure or ground state is in some doubt; see the notes after the results.", "structure": {"cell": {"a": 11.176, "b": 7.269, "c": 10.229, "beta": 125.52}, "sites": [["Ca", "4e", 0, 0.144, 0.25], ["B", "8f", 0.1959, 0.0769, 0.6029], ["F", "8f", 0.1171, 0.2389, 0.5256], ["F", "8f", 0.145, 0.003, 0.1864], ["F", "8f", 0.1712, 0.0408, 0.981], ["F", "8f", 0.1545, 0.3829, 0.2894]], "relaxed_in": "r²SCAN", "starting_structure": "a calculated one from the Alexandria database"}, "values": {"band_gap_eV": 10.65, "gap_type": "direct", "valence_top_at": "Γ", "conduction_bottom_at": "Γ", "least_direct_gap_eV": 10.65, "band_gap_with_spin_orbit_eV": 10.65}, "ground_state": {"method": "r²SCAN", "program": "dft", "energy_above_hull_meV_per_atom": 34, "band_gap_eV": 9.41, "magnetic_order": "none"}, "notes_on_the_results": {"notes": ["The valence bands are as high at a point near k = (0.2, 0.02, 0.09), to within 0.01 eV.", "Spin–orbit coupling doesn't change the gap in r²SCAN on this structure, and so is taken not to change HSE06's.", "The remaining notes are on the crystal's structure and ground state.", "The crystal's relaxation moved far from the starting structure.", "The crystal lies 34 meV per atom above another structure of this formula, in space group Pbca."], "on_the_method": {"known_error": "In our tests on 19 halides to which it gave over 6 eV, HSE06 was 2 eV narrower than the measured gap on average."}}, "run_times": {"this_property": ["HSE06 single point with band energies (22 atoms, 18 k-points, bands at 6 k-points): 17 s on 16 vCPUs (AMD EPYC).", "r²SCAN+SOC single point with band energies (22 atoms, 36 k-points, with a search for the band edges over many further k-points): 21 s on 16 vCPUs (AMD EPYC).", "Together these used 10 vCPU-minutes.", "Of these, the runs added for a study of the band edges with spin–orbit coupling (methods run: r²SCAN+SOC) used 5.6 vCPU-minutes.", "A calculation may also rest on runs that weren't added for it."]}}